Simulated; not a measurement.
{"formula": "Ti3Sb", "space_group": "Pm-3n", "property": "a calculation that gave no result", "of": {"calculation": "magnetocrystalline anisotropy", "settings": {"functional": "r2SCAN", "self-consistent": false}}, "method": {"name": "magnetocrystalline anisotropy, for the crystal as relaxed in r²SCAN", "program": "dft"}, "notes": ["The remaining notes are on the crystal's structure and ground state.", "r²SCAN can give a metal moments that are too large, or that the real one lacks, and can choose the wrong order."], "caution": "The crystal's structure or ground state is in some doubt; see the notes after the results.", "structure": {"cell": {"a": 5.227}, "sites": [["Ti", "6c", 0.25, 0, 0.5], ["Sb", "2a", 0, 0, 0]], "relaxed_in": "r²SCAN", "starting_structure": "a measured one from the Crystallography Open Database"}, "ground_state": {"method": "r²SCAN", "program": "dft", "energy_above_hull_meV_per_atom": 0, "magnetic_order": "ferromagnetic"}, "notes_on_the_results": {"notes": ["No orbital moments are given, since the spins' response to spin–orbit coupling could not be solved. By its cubic symmetry the crystal has no anisotropy of second order.", "The remaining notes are on the crystal's structure and ground state.", "Learned potentials relaxed some other structures of this formula and put them higher, and DFT didn't calculate them, so one may still be lower."]}, "run_times": {"this_calculation": ["r²SCAN single point with force-theorem magnetic anisotropy, stopped by an error (8 atoms, 256 k-points, spin-polarised): 8 s on 16 vCPUs (AMD EPYC)."]}}